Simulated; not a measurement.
{"formula": "C12H6KN4O2S", "space_group": "P2_1/m", "property": "band gap and magnetic moments under pressure", "method": {"name": "r²SCAN+rVV10, from cells of slightly less and more volume with the shape and atoms relaxed, at 0 K", "program": "dft", "known_error": "In our tests of r²SCAN on nine mostly stiff crystals without moments, the gap's dE/d ln V was on average 1.0 eV from the measured one and its dE/dP 7 meV per GPa, though a soft crystal's error per GPa can be many times that, and those tests say nothing of a magnet's slopes."}, "notes": ["Its molecules, chains or layers are only weakly bound to one another, so the modulus, and any slope per GPa, is rough.", "The remaining notes are on the crystal's structure and ground state.", "r²SCAN+rVV10 can choose the wrong magnetic order, or give one to a crystal that really has none."], "caution": "Some of these results are doubtful; see the notes after them.", "structure": {"cell": {"a": 9.536, "b": 6.463, "c": 9.754, "beta": 108.87}, "sites": [["K", "2e", 0.1414, 0.25, 0.1311], ["C", "2e", 0.2419, 0.25, 0.53], ["C", "2e", 0.3177, 0.25, 0.6791], ["C", "2e", 0.458, 0.25, 0.4734], ["C", "2e", 0.4701, 0.25, 0.7252], ["C", "2e", 0.5114, 0.25, 0.1214], ["C", "2e", 0.5313, 0.25, 0.3625], ["C", "2e", 0.5439, 0.25, 0.6221], ["C", "2e", 0.6648, 0.25, 0.1506], ["C", "2e", 0.688, 0.25, 0.4029], ["C", "2e", 0.7018, 0.25, 0.6625], ["C", "2e", 0.7538, 0.25, 0.2936], ["C", "2e", 0.7738, 0.25, 0.5532], ["O", "4f", 0.0421, 0.0634, 0.8456], ["N", "2e", 0.309, 0.25, 0.4298], ["N", "2e", 0.4461, 0.25, 0.2229], ["N", "2e", 0.7954, 0.25, 0.7985], ["N", "2e", 0.9214, 0.25, 0.6052], ["H", "2e", 0.1217, 0.25, 0.492], ["H", "2e", 0.2558, 0.25, 0.7546], ["H", "2e", 0.4367, 0.25, 0.0101], ["H", "2e", 0.5358, 0.25, 0.8387], ["H", "2e", 0.7127, 0.25, 0.0638], ["H", "2e", 0.8734, 0.25, 0.3229], ["S", "2e", 0.9616, 0.25, 0.7813]], "relaxed_in": "r²SCAN+rVV10", "starting_structure": "a measured one from the Crystallography Open Database"}, "values": {"gap_slope_with_pressure_meV_per_GPa": -122, "gap_slope_with_log_volume_eV": 1.8, "least_direct_gap_slope_with_log_volume_eV": 0.55, "log_moment_slope_with_log_volume": 0.03, "hydrostatic_bulk_modulus_GPa": 14.8}, "ground_state": {"method": "r²SCAN+rVV10", "program": "dft", "energy_above_hull_meV_per_atom": 251, "band_gap_eV": 0.4, "magnetic_order": "ferromagnetic", "kind_of_order_is_decided_in_this_method": false}, "notes_on_the_results": {"notes": ["With 2% less and more volume (steps of 0.02 in ln V), and the shape and atoms relaxed, in the same magnetic order, the pressure changes by +0.32 and −0.27 GPa, which is a bulk modulus of 14.8 GPa. Each 1% of volume changes a by 0.20%, b by 0.54% and c by 0.27%, and the angles too.", "The r²SCAN+rVV10 gap changes by −36 meV when squeezed and by +36 meV when stretched, so dE/d ln V is 1.80 eV and dE/dP is −121.8 meV per GPa.", "The least direct gap changes by −13 meV when squeezed and by +9 meV when stretched, so its dE/d ln V is 0.55 eV and its dE/dP is −37.3 meV per GPa.", "The integral of the spin density's size, which is 0.05 μB per atom, changes by −0.06% when squeezed and by +0.04% when stretched, so d ln m/d ln V is 0.03. The net moment doesn't change.", "Its elastic constants didn't settle whether the structure is mechanically stable, and these results are for it with its symmetry kept.", "A slope of under 1 eV in the volume is within the method's error, so even its sign is unsure.", "The remaining notes are on the crystal's structure and ground state.", "The magnetic order is undecided, since a rougher run with opposed spins, which are slight within the atomic spheres, ended near or below parallel spins and wasn't followed up.", "In r²SCAN+rVV10, a gap as narrow as this crystal's is often half the real one, or less."]}, "run_times": {"this_property": ["r²SCAN+rVV10 relaxation in a fixed cell, 9 runs (52 atoms, 72 k-points, spin-polarised): from 34 s (1 step) to 2.0 min (7 steps) on 16 vCPUs (AMD EPYC), summing to 12 min.", "r²SCAN+rVV10 single point with band energies, 3 runs (52 atoms, 72 k-points, spin-polarised): from 46 s to 56 s (both of those: bands at 42 k-points) on 16 vCPUs, summing to 2.5 min.", "Together these used 3.9 vCPU-hours."]}}